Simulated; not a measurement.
{"fragment": "RuO4", "formula": "RuO4", "covered_by": "O*, 6 in the cell, or 5.9 a nm²", "face": "Ru(0001)", "about": "Part of a network of reactions for the thermal atomic layer deposition of Ru on itself. The slab was cut from the crystal at rev-vdW-DF2's lattice (a = 2.711, c = 4.276 Å), and is 6.4 Å thick, with its lowest 50% of atoms held. In rev-vdW-DF2's tests of this slab with Cl, CO and an adatom, a finer k-mesh than the energies' moved an energy of adsorption by up to 0.01 eV (0.5%), a wider cell (where the site was the same) by 0.01 eV (0.6%), and more held layers by 0.07 eV (3.3%), where the percentages are of those energies' mean size.", "method": "Plane-wave PAW DFT in our DFT code. rev-vdW-DF2 made the structures and vibrations, from starts that learned potentials proposed, and r²SCAN+rVV10, optB88-vdW and RPBE are single points on those structures. optB88-vdW is close kin to rev-vdW-DF2, so their agreement shows little. RPBE has no dispersion, so it binds large fragments too weakly, to the slab and to each other. A star marks what is adsorbed. Energies are electronic, with no zero-point energy unless they say so. PET-MAD ran with D3 dispersion. The slab is Ru64, with its lowest 32 atoms held, in a cell of 1.02 nm² by 22.5 Å, with a dipole correction. Its k-mesh is 2×2 shifted for structures and 3×3 shifted for energies, which are extrapolated from a Gaussian smearing of 0.2 eV. Each energy had a search for lower electronic states. rev-vdW-DF2's also tested for a magnet, and the other methods have spin only where it found one. In a bond or a structure the slab's atoms are marked (s) and the layer's (l), and z is from the slab's highest atom under the layer alone. Atoms count as bonded within 1.22 times the sum of their covalent radii plus 0.1 Å, and hollows of different stacking aren't told apart. Wavenumbers are with the slab held still, so by the reduced mass the stretch of a bond to one of its atoms is too low, by up to about half where that atom is much the lighter. The layer is held still too, so the stretch of a heavy atom's bond to one of its light atoms can be several times too low. The layer's copies are spectators, and whatever the equation names is added to them. Every structure has that same count, which stay whole on the slab but are arranged anew, and its energy is taken against the layer alone, as its own search arranged it, which needn't be the lowest way. What is added can squeeze the spectators into the rest of a small cell, which can cost more than on a wide face at this coverage. Only a metal atom that is added, bare or in a complex, may bond to spectators, and not if one of its ligands is their like. Any other bond to one counts as another species, and so as another step. Whether such a layer would form, or last at a process's temperature, isn't tested here.", "the_layer_alone_in_rev-vdW-DF2": {"copies_by_their_bonds": {"O to 3 Ru": 6}}, "known_errors": ["Against 9 binding energies of H, O and small molecules on Ru, Rh and Ir, derived from measurements, the mean absolute error was 0.33 eV (29% of the mean size) in rev-vdW-DF2, 0.49 (43%) in r²SCAN+rVV10, 0.33 (29%) in optB88-vdW and 0.29 (25%) in RPBE. In rev-vdW-DF2, all of them were too strong. RPBE's error is mostly that of NH₃ and two alkanes, which it binds too weakly or not at all. In rev-vdW-DF2, 7 differences between them of over 0.2 eV (0.61 on average) were 25% off, and 100% had the right sign. So rev-vdW-DF2 missed our pass mark (0.2 eV and 25%, with differences under 50% off and 85% right in sign). Trends between faces are barely tested. No measured case had a halogen, a precursor or a large ligand, or was on Mo or a compound.", "In all 26 whole reactions that were checked against tabulated enthalpies (of metal halides, carbonyls and RuO₄), all four methods put the way from the gaseous precursor to the film too far uphill, by a mean 1.6 to 1.9 eV a molecule (47% to 57% of the mean size). Their spread doesn't show this error, and how it's shared among the steps is unknown.", "That check is of clean faces. Among spectators only two values were checked, water's binding among O on Ru and CO's barrier to burning among O on Rh (with 0.44 of a layer, against the measured 0.5), and the mean absolute error was 0.18 eV (20% of the mean size) in rev-vdW-DF2, 0.33 (37%) in r²SCAN+rVV10, 0.18 (21%) in optB88-vdW and 0.27 (30%) in RPBE. These are too few for a pass.", "A lower arrangement may exist. A fragment that is no step's reactant has seldom had such a start.", "Of 161 random states and tops on covered faces, a search twice as long from another seed found one lower by over 0.1 eV for 29 (18%), by 1.12 eV at most, and only a higher one for 25. It found one for 1 of the 2 that had none.", "In 14 random cases with no spin in the narrower cells, VASP's r²SCAN+rVV10 gave the saddles' heights over their two ends within 0.008 eV of this program's on average (1.0% of their mean size), and 0.04 eV at worst."], "search": "The learned potential PET-MAD relaxed 56 starts, and then 48 changes to the lowest. The starts brought the free molecule down onto the layer or into a hole in it, or took its poses from the clean face, so a lower form may lie behind a barrier. Some were set aside, as it broke up (2 starts). Another learned potential relaxed the lowest again. DFT relaxed 4 of the proposed structures.", "reaction": "RuO4(g) → RuO4*", "its_energy_eV": {"covered": {"rev-vdW-DF2": -3.45, "r²SCAN+rVV10": -4.14, "optB88-vdW": -3.42, "RPBE": -1.48, "range": "2.66 eV, 85% of their mean size (0.72 eV without RPBE)", "signs": "agree"}, "clean": {"rev-vdW-DF2": -4.7, "r²SCAN+rVV10": -5.44, "optB88-vdW": -4.7, "RPBE": -2.85}}, "rise_from_the_clean_face_eV": {"rev-vdW-DF2": 1.24, "r²SCAN+rVV10": 1.3, "optB88-vdW": 1.28, "RPBE": 1.38, "range": "0.14 eV, 11% of their mean size (0.06 eV without RPBE)", "signs": "agree"}, "entrance": "PET-MAD pressed the molecule through the layer onto the slab and lifted it off in several ways, and DFT relaxed only the highest point of the lowest one or two, with the height of its centre held and springs that keep its bonds from stretching far, which can raise it. A point whose layer then moved by over 0.8 Å is passed over, so the easiest way in may be lower. It lay 2.1 Å from the slab, and at -0.64 eV against the free molecule in rev-vdW-DF2. So no clear barrier over the gas was seen, but the potential may hide one further in. In rev-vdW-DF2 it takes 1.1 eV/Å to hold it there, so it's on a steep slope, and the top lies elsewhere.", "in_rev-vdW-DF2": {"bonded": "Ru to 3 Ru; O to 1 Ru (×2); O to 3 Ru (×2)", "bonded_on_the_clean_face": "Ru to 3 Ru; O to 3 Ru (×2); O to 1 Ru (×2)", "bonds_to_the_slab_Å": {"Ru1–Ru(s)": [2.49, 2.66, 2.69], "O2–Ru(s)": [1.96], "O3–Ru(s)": [1.97], "O4–Ru(s)": [2.03, 2.04, 2.15], "O5–Ru(s)": [2.03, 2.04, 2.2]}, "own_bonds_Å": {"Ru1–O2": 1.81, "Ru1–O3": 1.82, "Ru1–O5": 2.37}, "bader_charge_e": -2.01, "bader_charges_e": {"Ru1": 1.12, "O2": -0.72, "O3": -0.73, "O4": -0.84, "O5": -0.85}, "work_function_eV": {"the_layer_alone": 5.8, "with_it": 5.85}, "wavenumbers_cm-1": "66 114 138 177 194 206 239 345 390 413 423 476 510 670 680", "to_the_nearest_spectators_Å": ["O5–O(l) 3.05", "O4–O(l) 3.06", "O2–O(l) 3.22"], "structure_Å": "Ru1 0.00 0.00 1.98; O2 -1.43 1.11 1.95; O3 1.48 1.05 1.95; O4 1.40 -1.94 1.39; O5 -1.31 -1.89 1.41; Ru(s) 1.42 1.10 -0.01; Ru(s) 0.05 -1.44 -0.05; Ru(s) -1.36 1.11 -0.01; Ru(s) 2.71 -1.36 -0.05; Ru(s) 1.42 -3.56 -0.01; Ru(s) -1.34 -3.57 -0.02; Ru(s) -2.62 -1.35 -0.05; O(l) -3.98 -0.45 1.14; O(l) 4.07 -0.45 1.13; O(l) -1.31 4.23 1.16"}, "doubts": ["Some of these results are doubtful; see the notes after them."], "notes_on_the_results": {"doubts": ["In rev-vdW-DF2 3 of 4 starts of RuO4* didn't stay as they were. The lowest of those became RuO3* + O*, 0.07 eV below the given state, which may be short-lived.", "In RuO4* one Ru–O bond is 2.37 Å, against another's 1.81, so that ligand has nearly left.", "In rev-vdW-DF2 3 of 5 starts of RuO4* on the clean face didn't stay as they were. The lowest of those became RuO2* + 2 O*, 0.89 eV below the given state, which may be short-lived.", "On PET-MAD 25 of 64 starts of RuO4* on the clean face broke up, so it may split as it lands. Its state is only the lowest that stayed whole.", "In RuO4* on the clean face one Ru–O bond is 2.38 Å, against another's 1.83, so that ligand has nearly left.", "In RuO4* on the clean face one Ru–O bond is 2.37 Å, against another's 1.83, so that ligand has nearly left."]}, "run_times": ["a search for a fragment's layers with the learned potential PET-MAD (82 atoms): 707 s on 16 vCPUs (AMD EPYC).", "anneals by molecular dynamics, and relaxations with a learned potential, and not DFT (70 atoms): 83 s on one shared H100.", "relaxations with a learned potential, and not DFT, 2 runs (70 to 75 atoms): 1 to 2 s each on one shared H100.", "rev-vdW-DF2 relaxation of a slab in our DFT code, 8 runs (70 to 75 atoms): 28 to 185 s each on 16 vCPUs (AMD EPYC).", "rev-vdW-DF2 single point on a slab in our DFT code, with a search for lower electronic states, 6 runs (70 to 75 atoms): 16 to 377 s each on 16 vCPUs (AMD EPYC, Intel Xeon).", "a search for a fragment's poses with the learned potential PET-MAD (69 atoms): 310 s on 16 vCPUs (AMD EPYC).", "a search for a fragment's poses among spectators with the learned potential PET-MAD, 2 runs (75 atoms): 326 to 346 s each on 16 vCPUs (AMD EPYC).", "r²SCAN+rVV10 single point on a slab in our DFT code, with a search for lower electronic states, 4 runs (70 to 75 atoms): 106 to 202 s each on 16 vCPUs (AMD EPYC, Intel Xeon).", "optB88-vdW single point on a slab in our DFT code, with a search for lower electronic states, 4 runs (70 to 75 atoms): 38 to 123 s each on 16 vCPUs (AMD EPYC, Intel Xeon).", "RPBE single point on a slab in our DFT code, with a search for lower electronic states, 4 runs (70 to 75 atoms): 28 to 43 s each on 16 vCPUs (AMD EPYC).", "rev-vdW-DF2 force constants of an adsorbate by finite differences in our DFT code (75 atoms): 1,295 s on 16 vCPUs (Intel Xeon).", "rev-vdW-DF2 relaxation with a molecule's height held in our DFT code, with the learned potential PET-MAD choosing the steps, 2 runs (75 atoms): 91 to 98 s each on 16 vCPUs (AMD EPYC)."]}